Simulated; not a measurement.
{"formula": "UI4Br", "space_group": "P-1", "property": "orbital make-up of the electronic states", "method": {"name": "r²SCAN+rVV10, with Löwdin's projections of the states", "program": "our DFT code", "known_error": "In our tests on 61 crystals, our DFT code and VASP agreed within 0.05 eV on a centre and 1 point on a share nine times in ten, but another choice of orbitals often changes a share by 10 to 60% of itself, and typically moves a centre by 0.1 eV, or by 0.3 for an early metal's d and 0.7 for a metal's p."}, "notes": ["Our DFT code projects the states on free atoms' orbitals, made orthogonal by Löwdin's method, and our own script averages over energy, so counts and shares are approximate.", "A shell's centre is the mean energy of the middle 80% of its filled states, over all its element's atoms, and its marks are the means around their 10% and 90% points. Its count includes its share of the bonds, so a formally empty shell has one too.", "Energies are from the valence-band top, and states are counted down to −12 eV, or −17 for U 6d, I 5p and Br 4p. A shell may have gaps between its marks, so its centre is a mean and needn't be a level. Weight in a distant band can pull a mark far out, and the centre too.", "In reality the 5f states of U are much changed by spin–orbit coupling and by correlation, which are left out, so their figures are only a rough guide.", "The shares of the highest filled and the lowest empty state are means over any states that are degenerate with them. Those within 0.3 eV can differ, since a flatter band nearby can outweigh that state.", "The rest of the states lies in shells that aren't named, such as most elements' outer s, or in no orbital, as between the atoms. Most metals' empty p shells aren't projected on, so their neighbours' counts and shares take in part of that weight.", "The d shell of U is wide enough to take in part of the neighbours' states, so its weight in the filled states can be too high.", "These states are calculated without spin–orbit coupling, which would split Br 4p and I 5p.", "The remaining notes are on the crystal's structure and ground state.", "A partly filled 5f shell has several states in r²SCAN, and a calculation can end in one that is up to 0.1 eV per atom above the lowest, with another gap and another ranking of the magnetic orders.", "The ground state's moments on uranium are the spins alone, without the orbital moments that spin–orbit coupling brings. The real moments on uranium, and their order, may be quite different, or they may vanish.", "r²SCAN puts the filled 5f levels of uranium too high and the empty ones too low, so the real gap may be much wider than r²SCAN's, as it was by 1.5 to 2 eV in our tests of three dioxides.", "With spin–orbit coupling a gap in r²SCAN+rVV10 is usually too narrow, so it needn't be nearer the real one than the gap without.", "r²SCAN+rVV10 can choose the wrong magnetic order, or give one to a crystal that really has none."], "caution": "The crystal's structure or ground state is in some doubt; see the notes after the results.", "values": {"filled_shells": {"U 6d": {"electrons_per_atom": 2.6, "centre_eV": null, "lower_mark_eV": null, "upper_mark_eV": -1.1}, "U 5f": {"electrons_per_atom": 2.8, "centre_eV": -0.7, "lower_mark_eV": -1.8, "upper_mark_eV": -0.2}, "I 5p": {"electrons_per_atom": 5.0, "centre_eV": -1.39, "lower_mark_eV": -2.8, "upper_mark_eV": -0.3}, "Br 4p": {"electrons_per_atom": 5.1, "centre_eV": -1.98, "lower_mark_eV": -3.0, "upper_mark_eV": -1.0}}, "shares_within_0.3_eV_of_the_valence_band_top_percent": {"I 5p": 61, "U 5f": 34, "Br 4p": 3, "U 6d": 1, "the rest": 1}, "shares_within_0.3_eV_of_the_conduction_band_bottom_percent": {"U 5f": 75, "I 5p": 17, "Br 4p": 4, "U 6d": 2, "the rest": 2}, "shares_of_the_highest_filled_state_percent": {"I 5p": 95, "U 6d": 3, "U 5f": 2, "Br 4p": 1, "the rest": 1}, "shares_of_the_lowest_empty_state_percent": {"U 5f": 81, "I 5p": 11, "U 6d": 3, "Br 4p": 2, "the rest": 2}}, "structure": {"cell": {"a": 7.234, "b": 7.88, "c": 10.622, "alpha": 109.43, "beta": 89.23, "gamma": 116.64}, "sites": [["U", "2i", 0.0994, 0.2144, 0.222], ["I", "2i", 0.1267, 0.5966, 0.841], ["I", "2i", 0.2667, 0.2007, 0.9515], ["I", "2i", 0.3182, 0.002, 0.2556], ["I", "2i", 0.4603, 0.6031, 0.3479], ["Br", "2i", 0.0709, 0.8106, 0.5608]], "relaxed_in": "r²SCAN+rVV10", "starting_structure": "a guess, made by putting other elements into another crystal's structure, and relaxing or resizing it with learned potentials"}, "ground_state": {"method": "r²SCAN+rVV10", "program": "our DFT code", "energy_above_hull_meV_per_atom": 11, "magnetic_order": "antiferromagnetic"}, "notes_on_the_results": {"notes": ["Part of U 6d lies far down, among the s bands, which pull its lower mark down to −11.9 eV, and can pull its centre too, which comes out at −3.40 eV, so neither is given as a value.", "The remaining notes are on the crystal's structure and ground state.", "The crystal's relaxation moved far from the starting structure.", "The ground state's band edges weren't searched for again with spin–orbit coupling, so its gap with that may be too wide."]}, "run_times": {"this_property": ["Our DFT code, r²SCAN+rVV10 single point with density of states (24 atoms, 36 k-points, 240-point k-mesh for the density of states, spin-polarised): 14 min on 16 vCPUs (Intel Xeon)."]}}